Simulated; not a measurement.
{"formula": "Ti2MnCo5B2", "space_group": "P4/mbm", "property": "electric field gradients and quadrupole couplings", "method": {"name": "r²SCAN", "program": "dft", "known_error": "In our tests on 74 crystals, none a known magnet or with a U, 83 quadrupole couplings lay typically 10% from the measured ones, but small ones can be far off, and in four salts with nearly degenerate d orbitals Fe's Mössbauer splittings were mostly 1.6 to 3 times too large."}, "notes": ["The gradients are for atoms at rest. Vzz is the tensor's principal value of largest size. A coupling is the size of eQVzz/h, for the isotope's tabulated quadrupole moment Q (Stone, IAEA, INDC(NDS)-0833, 2021). A site's number counts its element's sites in the structure's order.", "The gradients are those of the magnetic state, whose order, uneven filling of the orbitals or slight distortion can give a site a gradient or an asymmetry that the structure's symmetry forbids. Where it makes a site's atoms differ, the largest is given. An NQR line leaves out the hyperfine field of that order, which would split it.", "The remaining notes are on the crystal's structure and ground state.", "r²SCAN puts the magnetic metals Cr, Fe and Co too low in energy beside many of their compounds, so one that has been made can seem unstable, most of all where that element is among its competing phases.", "r²SCAN can give a metal moments that are too large, or that the real one lacks, and can choose the wrong order."], "caution": "Some of these results are doubtful; see the notes after them.", "values": {"sites": {"Ti": {"Vzz_1e21_V_per_m2": -1.27, "asymmetry": 0.86, "isotope": "49Ti", "quadrupole_coupling_size_MHz": 7.57, "highest_NQR_line_MHz": 1.49}, "Mn": {"Vzz_1e21_V_per_m2": -1.96, "asymmetry": 0.0, "isotope": "55Mn", "quadrupole_coupling_size_MHz": 15.7, "highest_NQR_line_MHz": 4.7}, "Co1": {"Vzz_1e21_V_per_m2": 3.46, "asymmetry": 0.74, "isotope": "59Co", "quadrupole_coupling_size_MHz": 35.2, "highest_NQR_line_MHz": 7.1}, "Co2": {"Vzz_1e21_V_per_m2": 3.19, "asymmetry": 0.58, "isotope": "59Co", "quadrupole_coupling_size_MHz": 32.4, "highest_NQR_line_MHz": 6.7}, "B": {"Vzz_1e21_V_per_m2": -0.3, "asymmetry": 0.46, "Vzz_axis": "along c", "isotope": "11B", "quadrupole_coupling_size_MHz": 0.299, "highest_NQR_line_MHz": 0.155}}}, "structure": {"cell": {"a": 8.468, "c": 2.929}, "sites": [["Ti", "4g", 0.1762, 0.6762, 0], ["Mn", "2a", 0, 0, 0], ["Co", "2c", 0, 0.5, 0.5], ["Co", "8j", 0.069, 0.2196, 0.5], ["B", "4g", 0.3795, 0.8795, 0]], "relaxed_in": "r²SCAN", "starting_structure": "a calculated one from the Open Quantum Materials Database"}, "ground_state": {"method": "r²SCAN", "program": "dft", "energy_above_hull_meV_per_atom": 32, "magnetic_order": "ferromagnetic"}, "notes_on_the_results": {"notes": ["By Löwdin's projections, B's p orbital along the axis of Vzz holds 0.97 electrons, and the two across it 0.98 each on average. These counts move charge from anions to cations, so they compare only between sites with like neighbours, and to about 0.03 electron. In our tests an imbalance of under 0.2 electron followed the gradient poorly.", "At Ti, Mn, Co1 and Co2, a coarser mesh of k-points may change the gradient by up to a quarter, or by 0.04 × 10²¹ V/m² where it is small.", "Where the asymmetry is near 1, Vzz's sign and axis say little."]}, "run_times": {"this_property": ["r²SCAN single point with electric field gradients, 2 runs (20 atoms, spin-polarised): 78 s (396 k-points) and 2.0 min (936 k-points) on 16 vCPUs (AMD EPYC).", "r²SCAN single point (20 atoms, 396 k-points, spin-polarised): 94 s on 16 vCPUs (AMD EPYC).", "Together these used 78 vCPU-minutes."]}}